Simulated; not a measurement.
{"step": "CH3C(CH3)NCHC* → CH3C(CH2)NCHC* + H*", "face": "CoSi₂(111)", "about": "Part of a network of reactions for the thermal atomic layer deposition of CoSi2 on itself. The slab was cut from the crystal at rev-vdW-DF2's lattice (a = 5.349 Å), and is 10.7 Å thick, with its lowest 50% of atoms held and Si outermost. In rev-vdW-DF2 it had the lowest surface energy of 18 endings of 9 low-index faces that aren't polar, each in its smallest cell, at chemical potentials midway between those of the film's equilibria with its two neighbouring solids. In rev-vdW-DF2's tests of this slab with Cl, CO and an adatom, a finer k-mesh than the energies' moved an energy of adsorption by up to 0.02 eV (1.6%), a wider cell (where the site was the same) by 0.01 eV (1.2%), and more held layers by 0.09 eV (7.5%), where the percentages are of those energies' mean size.", "method": "Plane-wave PAW DFT in our DFT code. rev-vdW-DF2 made the structures and vibrations, from starts that learned potentials proposed, and r²SCAN+rVV10, optB88-vdW and RPBE are single points on those structures. optB88-vdW is close kin to rev-vdW-DF2, so their agreement shows little, and RPBE has no dispersion, so it binds large fragments too weakly. A star marks what is adsorbed. Each fragment is alone in its cell on a clean face, where a film that grows is crowded and rough. Energies are electronic, with no zero-point energy unless they say so. The slab is Co36Si72, with its lowest 54 atoms held, in a cell of 1.12 nm² by 30 Å, with a dipole correction. Its k-mesh is 2×2 shifted for structures and 3×3 shifted for energies, which are extrapolated from a Gaussian smearing of 0.2 eV. Each energy had a search for lower electronic states. rev-vdW-DF2's also tested for a magnet, and the other methods have spin only where it found one. Wavenumbers are with the slab held still, so by the reduced mass the stretch of a bond to one of its atoms is too low, by up to about half where that atom is much the lighter. Reactants and products are each at their lowest found, and apart, from runs that aren't among those timed here. Atoms count as bonded within 1.22 times the sum of their covalent radii plus 0.1 Å, and hollows of different stacking aren't told apart.", "search": "The learned potential PET-MAD began 18 scans and 40 guesses with the bonds half made, and refined the lowest, which it also tried at 24 other places. Another learned potential climbed from 32 copies of the lowest tops. DFT tried 2 of the lowest paths, and a lower one may exist. Moves between sites and conformers are taken to be faster than the step. One calculator jumped between all these structures, which is the likely cause of any warning on its trajectory's energy.", "known_errors": ["Against 15 barriers of small molecules on Ru, Rh, Ir and NiAl, derived from measurements (three are those of functionals that match molecular beams, one of them RPBE), the mean absolute error was 0.41 eV (46% of the mean size) in rev-vdW-DF2, 0.50 (55%) in r²SCAN+rVV10, 0.35 (39%) in optB88-vdW and 0.16 (18%) in RPBE. On average rev-vdW-DF2 put the 7 from the gas 0.56 eV (77%) too low, the 5 splittings on the surface 0.29 eV (31%) too low and the 3 recombinations 0.28 eV (22%) too high. In rev-vdW-DF2, 29 differences between them of over 0.2 eV (0.87 on average) were 58% off, and 86% had the right sign. So rev-vdW-DF2 missed our pass mark (0.2 eV and 25%, with differences under 50% off and 85% right in sign). RPBE met it. Trends between faces are barely tested. No measured case had a halogen, a precursor or a large ligand, or was on Mo or a silicide.", "A random 162 steps were searched again on PET-MAD alone, about three times as hard and from another seed. In rev-vdW-DF2 its top was over 0.1 eV lower (about 14% of a typical barrier) in 24, and that much higher in 11. Only 10 of the lower ones were converged saddles that lead to the products, and those were at most 0.5 eV lower.", "As a test of the program alone, VASP made r²SCAN+rVV10 single points on the same structures for 1099 steps of smaller fragments without spin. Its barriers differed from our DFT code's by a mean 0.004 eV (0.6% of their mean size), and by at most 0.03."], "outcome": "The top is a saddle that was converged on DFT's forces, with a negative curvature along its mode. DFT relaxations from its two sides gave the structures before and after it. Those could stop at 0.05 eV/Å, so either may be a shelf and no true minimum.", "top_above_the_reactants_eV": {"rev-vdW-DF2": 0.8, "r²SCAN+rVV10": 0.78, "optB88-vdW": 0.85, "RPBE": 0.94, "range": "0.16 eV, 19% of their mean size (0.07 eV without RPBE)"}, "reaction_energy_eV": {"rev-vdW-DF2": 0.25, "r²SCAN+rVV10": 0.01, "optB88-vdW": 0.37, "RPBE": 0.56, "range": "0.55 eV, 185% of their mean size (0.36 eV without RPBE)", "signs": "too near zero to tell"}, "rates": {"about": "By transition-state theory, at kT/h over the highest in free energy of the top and the two sides, with no tunnelling, diffusion or count of equivalent paths. Where two fragments meet, a constant is per site, and is to be multiplied by both coverages. The adsorbate's atoms vibrate harmonically on a rigid slab, with imaginary modes and those under 50 cm⁻¹ raised to that, which understates the entropy of what is loosely bound.", "°C": [200, 300, 400], "forward": {"rev-vdW-DF2_zero_point_change_to_the_top_eV": -0.19, "rev-vdW-DF2_prefactor_over_the_top_at_300_°C_per_s": "2.6e+12", "log10_rate_constant_per_s": {"rev-vdW-DF2": [5.9, 7.1, 7.9], "r²SCAN+rVV10": [6.0, 7.2, 8.0], "optB88-vdW": [5.3, 6.6, 7.5], "RPBE": [4.3, 5.8, 6.8], "range": [1.7, 1.4, 1.2], "range_without_RPBE": [0.7, 0.6, 0.5]}}, "backward": {"rev-vdW-DF2_zero_point_change_to_the_top_eV": -0.03, "rev-vdW-DF2_prefactor_over_the_top_at_300_°C_per_s": "3.0e+13", "log10_rate_constant_per_s": {"rev-vdW-DF2": [7.9, 8.9, 9.7], "r²SCAN+rVV10": [5.5, 6.9, 8.0], "optB88-vdW": [8.6, 9.5, 10.2], "RPBE": [9.7, 10.4, 10.9], "range": [4.2, 3.5, 2.9], "range_without_RPBE": [3.1, 2.6, 2.2]}}}, "in_rev-vdW-DF2": {"apart": {"CH3C(CH3)NCHC*": "C to 1 Co and 1 Si; N to 1 Si", "CH3C(CH2)NCHC*": "C to 1 Co and 1 Si (×2); N to 1 Si; H to 1 Co", "H*": "H to 1 Co and 1 Si"}, "along_the_path": {"before": {"eV_against_the_top_on_the_structures_mesh": -0.8, "parting_C10–H11_Å": 1.11, "bonded": "C to 1 Co and 1 Si; N to 1 Si"}, "top": {"eV_against_the_top_on_the_structures_mesh": 0.0, "parting_C10–H11_Å": 1.59, "bonded": "C to 1 Co and 1 Si; N to 1 Si; H to 1 Co"}, "after": {"eV_against_the_top_on_the_structures_mesh": -0.42, "parting_C10–H11_Å": 2.7, "bonded": "C to 1 Co and 1 Si; N to 1 Si; H to 1 Co and 1 Si"}}, "at_the_top": {"bonds_to_the_slab_Å": {"C1–Si(s)": [1.82], "C1–Co(s)": [1.93], "N4–Si(s)": [1.85], "H11–Co(s)": [1.77]}, "own_bonds_Å": {"C1–C2": 1.36, "C2–N4": 1.39, "N4–C5": 1.36, "C5–C6": 1.5, "C5–C10": 1.39}, "bader_charge_e": -1.51, "bader_charges_e": {"C1": -0.97, "C2": 0.36, "N4": -1.44, "C5": 0.45, "C6": 0.03, "C10": -0.1}, "work_function_eV": {"clean": 5.15, "with_it": 4.2}, "d_band_centre_of_the_bonded_atoms_when_clean_eV": -1.26, "largest_move_of_a_slab_atom_Å": 0.19, "wavenumbers_cm-1": "1031i 50 103 133 143 174 257 287 317 392 415 463 517 585 593 675 738 786 876 913 955 1012 1020 1081 1180 1239 1336 1357 1377 1419 1434 1474 1521 2932 2980 2990 3034 3036 3104", "structure_Å": "C1 0.00 0.00 1.10; C2 0.10 0.85 2.15; H3 -0.38 0.72 3.12; N4 0.75 2.07 1.91; C5 1.40 2.81 2.85; C6 1.92 2.13 4.07; H7 2.70 2.73 4.54; H8 1.12 1.99 4.82; H9 2.31 1.13 3.83; C10 1.71 4.13 2.51; H11 2.43 3.92 1.11; H12 2.37 4.70 3.16; H13 0.96 4.72 1.97; Co(s) 0.81 0.21 -0.64; Si(s) -1.16 -1.01 0.14; Si(s) 0.82 2.38 0.09; Co(s) 2.71 3.48 -0.58"}}, "run_times": ["a search for a fragment's poses with the learned potential PET-MAD (121 atoms): 1,671 s on 16 vCPUs (AMD EPYC).", "a search for a step's saddles with the learned potential PET-MAD (121 atoms): 1,904 s on 16 vCPUs (AMD EPYC).", "rev-vdW-DF2 search for a saddle and its ends in our DFT code, with the learned potential PET-MAD choosing the steps (121 atoms): 1,832 s on 16 vCPUs (Intel Xeon).", "rev-vdW-DF2 relaxation of a slab in our DFT code (108 atoms): 32 s on 16 vCPUs (AMD EPYC).", "rev-vdW-DF2 single point on a slab in our DFT code, with a search for lower electronic states, 3 runs (108 to 121 atoms): 27 to 1,882 s each on 16 vCPUs (AMD EPYC, Intel Xeon).", "r²SCAN+rVV10 single point on a slab in our DFT code, with a search for lower electronic states, 2 runs (108 to 121 atoms): 139 to 159 s each on 16 vCPUs (AMD EPYC).", "optB88-vdW single point on a slab in our DFT code, with a search for lower electronic states, 2 runs (108 to 121 atoms): 43 to 54 s each on 16 vCPUs (AMD EPYC).", "RPBE single point on a slab in our DFT code, with a search for lower electronic states, 2 runs (108 to 121 atoms): 37 to 38 s each on 16 vCPUs (AMD EPYC).", "searches for saddles and their ends with a learned potential, and not DFT (121 atoms): 20 s on one shared H100.", "rev-vdW-DF2 force constants of an adsorbate by finite differences in our DFT code, 3 runs (121 atoms): 485 to 1,453 s each on 16 vCPUs (AMD EPYC, Intel Xeon)."]}